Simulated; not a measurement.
{"property": "migration barrier of a dopant or an impurity", "host": "BAs", "host_structure": "zinc-blende", "guest": "Cu", "defect": "interstitial Cu", "charge": 1, "unpaired_electrons": 0, "choice_of_charge": "A rough first look in r²SCAN tried the charges +2, +1 and 0, and set aside +2 and 0, for which it had no lowest form that held its carriers. This one was taken as the only one left. It needn't be the stable one at a given Fermi level.", "definition": "The highest point of the lowest path that was found on which the guest can travel without end in at least one direction, counted from the defect's lowest form (a form is a relaxed local minimum), at a fixed charge and spin. As for diffusion in equilibrium, the path needn't pass through that form, though a guest that starts there has to get out of it first. The guest may take a host atom's site while that atom stays beside it (within 3.3 Å for the lowest form, unless the path has a lower one, and about 4.7 Å on the way, or 0.3 Å more in the larger cell). It leaves out the energy to form the defect, and any trapping at others.", "method": "Plane-wave PAW DFT in our DFT code, on the host's r²SCAN lattice, with the supercell fixed and all atoms free. Forms were relaxed from many starts and joined by climbing-image elastic bands, in r²SCAN at 420 eV, in 64 sites with 2×2×2 k-points. The search then went on from its low forms and hops in 216 sites with one mean-value k-point. In all it took 36 relaxations and 11 bands in r²SCAN. r²SCAN's barrier is from single points on the deciding structures, at 520 eV with 2×2×2 k-points. HSE06's adds to each of those the change from r²SCAN to HSE06 in the 64-site cell, where both relaxed the forms and the bands. HSE06 had no search of its own. The barrier has no spin polarisation. Single points at 420 eV, with the searches' k-points, then tested the lowest form and the highest saddle against r²SCAN's triplet and, if that lay under 2.5 eV above, against a start with opposite spins. Warnings about magnetism can come from those. A charged cell has a uniform background, and no correction, which would nearly cancel in a barrier. There is no zero-point, thermal, spin–orbit or added dispersion term.", "known_errors": "Against measured barriers of interstitials, r²SCAN missed 13 in covalent semiconductors, mostly silicon, by 0.11 eV on average (at worst 0.75 too low); 5 of H, Li and He in TiO₂, SnO₂ and In₂O₃ by 0.42 eV on average (at worst 1.15 too low); and 10 loosely measured ones, most in nitrides, by 0.43 eV on average (at worst 1.15 too low). HSE06 did about as well. None was of a halogen or in HfO₂, ZrO₂ or Al₂O₃, and a measured barrier can include trapping or be along a harder direction. The search can miss a lower form or path. A second one, with other random starts and twice the effort, moved 3 of 97 barriers by over 0.1 eV. VASP, on the same structures, came within 0.02 eV of 18 r²SCAN barriers of closed-shell defects in hosts with a gap, on average, and 0.11 at worst.", "migration_barrier_eV": {"r2SCAN": 1.16, "HSE06": 1.2}, "r2SCAN_barrier_is_for_travel": "in all three dimensions", "directions": {"about": "These are r²SCAN's as relaxed, and those by extent count from form A. Directions and planes are in the conventional cell, and stand for their equivalents, which together may span more dimensions than one path does. All but the lowest had a lighter search, and so are upper bounds.", "r2SCAN_barriers_by_extent_of_travel_eV": {"in all three dimensions": 1.17}}, "path": {"about": "Structures and energies here are r²SCAN's as relaxed, before the final single points, and energies count from form A. A letter stands for all of a form's copies by symmetry, and a hop may be taken either way. Up to five of the lowest forms are listed, with those on the path. Other atoms than those named may lie well off their sites.", "forms": {"A": {"r2SCAN_energy_eV": 0.0, "is": "Cu between the sites. Nearest to the guest are 4 B at 2.13 to 2.14 Å and 6 As at 2.48 to 2.49 Å."}, "B": {"r2SCAN_energy_eV": 1.13, "is": "Cu between the sites. Nearest to the guest are 4 As at 2.23 to 2.24 Å and 6 B at 2.41 to 2.45 Å."}}, "hops": [{"hop": 1, "between": ["A", "B"], "largest_moves": "Cu by 2.1 Å", "r2SCAN_energies_along_it_eV": [0.0, 0.33, 0.89, 1.17, 1.14], "is_the_highest": true}], "a_sequence_of_hops_that_repeats": [1, 1], "at_the_highest_saddle": "Nearest to the guest are 3 As at 2.19 Å, 3 B at 2.25 Å, 1 As at 2.45 Å and 3 B at 2.66 Å."}, "r2SCAN_as_relaxed_by_sites_in_the_supercell_eV": {"64": 1.17, "216": 1.17, "64, for the larger cell's form and saddle": 1.17}, "structures": {"about": "The cells are the host's r²SCAN ones. The atoms are those within 4.5 Å of the guest, in Å from it, as r²SCAN relaxed them. The saddle needn't lie beside the lowest form.", "space_group": "F-43m (216)", "conventional_cell_ang": [[4.784, 0.0, 0.0], [0.0, 4.784, 0.0], [0.0, 0.0, 4.784]], "supercell_ang": [[0.0, -14.351, 0.0], [-14.351, 0.0, 0.0], [0.0, 0.0, -14.351]], "lowest_form": ["Cu 0.00 0.00 0.00", "B -1.23 1.23 -1.23", "B -1.23 -1.23 1.24", "B 1.24 1.23 1.23", "B 1.24 -1.23 -1.23", "As -2.48 0.00 0.00", "As 0.00 0.00 -2.48", "As 0.00 2.48 0.00", "As 0.00 0.00 2.49", "As 0.00 -2.49 0.00", "As 2.49 0.00 0.00", "B -3.61 -1.22 -1.21", "B -3.61 1.21 1.22", "B -1.21 -1.22 -3.61", "B -1.21 3.61 1.22", "B 1.22 1.21 -3.61", "B 1.22 3.61 -1.21", "B -1.21 -3.62 -1.21", "B -1.21 1.21 3.62", "B 3.62 1.21 -1.21", "B 1.22 -3.62 1.22", "B 1.22 -1.22 3.62", "B 3.62 -1.22 1.22", "As -2.39 -2.40 -2.40", "As -2.39 2.40 2.40", "As 2.40 2.40 -2.40", "As 2.40 -2.40 2.40", "As -2.41 2.41 -2.41", "As -2.41 -2.41 2.41", "As 2.42 -2.41 -2.41", "As 2.42 2.41 2.41"], "highest_saddle": ["Cu 0.00 0.00 0.00", "As 1.56 1.09 -1.09", "As -1.09 -1.56 -1.09", "As -1.09 1.09 1.56", "B 0.22 -0.22 -2.23", "B 0.22 2.23 0.22", "B -2.23 -0.22 0.22", "As 1.41 -1.42 1.42", "B 2.65 -0.19 0.19", "B 0.19 -2.65 0.19", "B 0.19 -0.19 2.65", "As -0.99 0.99 -3.39", "As -0.99 3.39 -0.99", "As -3.39 0.99 -0.99", "B -2.19 2.18 -2.18", "As 1.41 -1.41 -3.40", "As 1.41 3.40 1.41", "As -3.40 -1.41 1.41", "As 3.81 -1.41 -1.00", "As 1.41 -3.81 -1.00", "As 3.81 1.00 1.41", "As 1.41 1.00 3.81", "As -1.00 -3.81 1.41", "As -1.00 -1.41 3.81", "B 2.67 2.28 -2.28", "B -2.28 -2.68 -2.28", "B -2.28 2.28 2.68", "B 2.60 -2.60 -2.19", "B 2.60 2.19 2.60", "B -2.19 -2.60 2.60"]}, "warnings_in_any_run_including_those_set_aside": {"cutoff_below_recommended": "The cutoff of 420 eV is below the recommended 500 eV.", "lost_moment": "An atom or the cell lost its initial magnetic moment.", "neb_end_point": "The last end point is at least 1.134 eV higher than another geometry on the same side of the energy maximum, so the barrier from this end point is underestimated.", "no_starting_moments": "The calculation may have missed a lower-energy magnetic state."}, "run_times": ["a first look at one charge, with several r²SCAN relaxations side by side, in our DFT code (65 atoms): 673 s on 16 vCPUs (AMD EPYC).", "a stretch of the search, which is many r²SCAN relaxations and elastic bands, in our DFT code, 2 runs (65 to 217 atoms): 1,136 to 2,414 s each on 16 vCPUs (AMD EPYC).", "r²SCAN single point, in our DFT code, 2 runs (65 atoms): 32 to 36 s each on 16 vCPUs (AMD EPYC).", "r²SCAN single point, at the higher cutoff and on the finer mesh, in our DFT code, 2 runs (217 atoms): 219 to 223 s each on 16 vCPUs (AMD EPYC).", "relaxations in r²SCAN and then in HSE06, in our DFT code (65 atoms): 141 s on 16 vCPUs (AMD EPYC).", "elastic bands in r²SCAN and then in HSE06, with their ends' relaxations, in our DFT code (65 atoms): 556 s on 16 vCPUs (AMD EPYC).", "HSE06 single point, in our DFT code (65 atoms): 93 s on 16 vCPUs (AMD EPYC).", "r²SCAN single points that test a closed shell against spin-polarised states, in our DFT code (217 atoms): 499 s on 16 vCPUs (AMD EPYC).", "r²SCAN and HSE06 single points that test a closed shell against spin-polarised states, in our DFT code, 2 runs (65 atoms): 619 to 696 s each on 16 vCPUs (AMD EPYC)."]}